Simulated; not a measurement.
{"formula": "ZrTa2AlC2", "space_group": "P6_3/mmc", "property": "electric field gradients and quadrupole couplings", "method": {"name": "r²SCAN", "program": "dft", "known_error": "In our tests on 74 crystals, 83 quadrupole couplings of various elements lay typically 10% from the measured ones, and within 25% four times in five, though small ones can be far off."}, "notes": ["The gradients are for atoms at rest. Vzz is the tensor's principal value of largest size. A coupling is the size of eQVzz/h, for the isotope's tabulated quadrupole moment Q (Stone, IAEA, INDC(NDS)-0833, 2021).", "Spin–orbit coupling is left out, which can move the gradients at and beside Ta. In our tests it moved some heavy elements' by next to nothing, and Bi's in Bi₂Se₃ by over half."], "caution": "Some of these results are doubtful; see the notes after them.", "values": {"sites": {"Zr": {"Vzz_1e21_V_per_m2": 0.32, "asymmetry": 0.0, "isotope": "91Zr", "quadrupole_coupling_size_MHz": 1.35, "highest_NQR_line_MHz": 0.405}, "Ta": {"Vzz_1e21_V_per_m2": 9.96, "asymmetry": 0.0, "isotope": "181Ta", "quadrupole_coupling_size_MHz": 763, "highest_NQR_line_MHz": 164}, "Al": {"Vzz_1e21_V_per_m2": -4.09, "asymmetry": 0.0, "Vzz_axis": "along c", "isotope": "27Al", "quadrupole_coupling_size_MHz": 14.5, "highest_NQR_line_MHz": 4.35}, "C": {"Vzz_1e21_V_per_m2": 0.24, "asymmetry": 0.0}}}, "structure": {"cell": {"a": 3.163, "c": 19.276}, "sites": [["Zr", "2a", 0, 0, 0], ["Ta", "4f", "1/3", "2/3", 0.1361], ["Al", "2b", 0, 0, 0.25], ["C", "4f", "1/3", "2/3", 0.5756]], "relaxed_in": "r²SCAN", "starting_structure": "a calculated one, made by putting other elements into a structure from the Materials Project or the Crystallography Open Database and relaxing it with the learned potential PET-OMat"}, "ground_state": {"method": "r²SCAN", "program": "dft", "energy_above_hull_meV_per_atom": 6, "magnetic_order": "none"}, "notes_on_the_results": {"notes": ["By Löwdin's projections, Al's p orbital along the axis of Vzz holds 0.98 electrons, and the two across it 0.67 each on average. These counts move charge from anions to cations, so they compare only between sites with like neighbours, and to about 0.03 electron. In our tests such counts followed large changes of a gradient, but not always those of about 10%.", "At Zr, Ta and C, a coarser mesh of k-points may change the gradient by up to a quarter, or by 0.04 × 10²¹ V/m² where it is small."]}, "run_times": {"this_property": ["r²SCAN single point with electric field gradients (12 atoms, 1,600 k-points): 6 s on 16 vCPUs (AMD EPYC).", "r²SCAN single point with electric field gradients (12 atoms, 768 k-points): 13 s on 4 vCPUs (AMD EPYC).", "r²SCAN single point (12 atoms, 768 k-points): 11 s on 4 vCPUs (AMD EPYC).", "Together these used 3.2 vCPU-minutes."]}}